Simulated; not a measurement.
{"formula": "Sr3Te2Se", "space_group": "P-3m1", "property": "large polarons", "method": {"name": "r²SCAN+rVV10, by Fröhlich's model and Feynman's solution of it, from the band masses, the Born charges and the vibrations at Γ, with the response to a field in r²SCAN", "program": "dft", "known_error": "In our tests on six simple semiconductors and halides, the electrons' coupling lay within 20% of the value that follows from measurements in five (listed by Devreese, arXiv:cond-mat/0004497) and was half of it in CuCl (whose measured phonon we took from memory), and holes, edges of d or f bands and compounds of Pb, Bi or Po weren't tested."}, "notes": ["Spin–orbit coupling is left out. Where an edge is made of the levels of Te or Se, other than s levels, it can change that carrier's mass severalfold, and the other values change with the mass.", "Masses are in electron masses, at the polar phonons' energy from each band edge, and α is the Fröhlich coupling. The model leaves out short-range forces, which can trap a carrier whatever its α.", "The remaining notes are on the crystal's structure and ground state.", "The gap in r²SCAN+rVV10 is typically 20 to 30% too narrow, by our tests.", "With spin–orbit coupling a gap in r²SCAN+rVV10 is usually too narrow, so it needn't be nearer the real one than the gap without."], "structure": {"cell": {"a": 4.61, "c": 11.32}, "sites": [["Sr", "1a", 0, 0, 0], ["Sr", "2d", "1/3", "2/3", 0.3467], ["Te", "2d", "1/3", "2/3", 0.8268], ["Se", "1b", 0, 0, 0.5]], "relaxed_in": "r²SCAN+rVV10", "starting_structure": "a calculated one from the Open Quantum Materials Database"}, "values": {"electron_frohlich_coupling": 1.5, "electron_polaron_binding_meV": 34, "electron_polaron_mass_m_e": 0.5, "hole_frohlich_coupling": 1.76, "hole_polaron_binding_meV": 40, "hole_polaron_mass_m_e": 0.83, "mean_longitudinal_polar_phonon_meV": 22}, "ground_state": {"method": "r²SCAN+rVV10", "program": "dft", "energy_above_hull_meV_per_atom": 15, "magnetic_order": "none"}, "notes_on_the_results": {"notes": ["ε∞ is 5.20 and ε₀ is 10.3, and 1/ε∞ − 1/ε₀, as a mean over directions, is 0.0956. The longitudinal polar modes that screen most lie at about 22 meV.", "Electrons, at M: the conductivity mass is 0.36, and α uses ⟨√m⟩² = 0.40. Summed over the polar modes, α is 1.50, and with a mean phonon of 22 meV the length √(ħ/2mω) is 20.6 Å. The polaron is bound by 34.0 meV, and its mass is 0.50. With the band's anisotropy, the coupling is taken to add to the polaron's mass as α = 1.71 would in a round band. By direction and band, the masses run from about 0.26 to 1.2 or more, so one mass stands for them only roughly.", "Holes, at Γ: the conductivity mass is 0.58, and α uses ⟨√m⟩² = 0.55, over 2 bands. Summed over the polar modes, α is 1.76, and with a mean phonon of 22 meV the length √(ħ/2mω) is 17.6 Å. The polaron is bound by 40.0 meV, and its mass is 0.83. The bands' mixing, which is left out, would make the polaron heavier. By direction and band, the masses run from about 0.20 to 1.1 or more, so one mass stands for them only roughly."]}, "run_times": {"this_property": ["r²SCAN+rVV10 finite-difference Γ-point phonons with their ground state (6 atoms, 72 k-points): 15 s on 16 vCPUs (AMD EPYC).", "r²SCAN DFPT permittivity and Born charges with their ground state (6 atoms, 72 k-points, further k-points of its own for the field's response): 65 s on 4 vCPUs (AMD EPYC).", "r²SCAN+rVV10 single point with band energies, 2 runs (6 atoms, 50 k-points): 12 s (bands at 98 k-points) and 18 s (bands at 56 k-points) on 4 vCPUs (Intel Xeon).", "Together these used 10 vCPU-minutes."]}}